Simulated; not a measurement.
{"material": "amorphous SiO₂/largely crystalline HfO₂ with an oxide layer of 75% V and 25% Ti", "family": "dipole layers between amorphous silica and largely crystalline hafnia", "design": {"dopant": "V", "codopant": "Ti", "share": 25}, "added_cations_1e14_per_cm2": {"Ti": 1.81, "V": 5.44}, "method": "Learned potentials made this structure. NEP89 quenched the two films, and PET-MAD relaxed them, and then, with every mass set to 25 u, melted the middle of the stack at 5000 K, held it at 3200 K for 4.5 ps, cooled it to 1400 K in 9 ps and then to 100 K, and relaxed it. r²SCAN at 500 eV (PAW, Γ point, dipole correction) then relaxed it for up to 12 steps, towards 0.12 eV/Å. Atoms tagged 0 stayed where the potentials put them, and those tagged 2 moved as one body. The undoped stacks' and crystalline oxides' values were calculated beforehand in the DFT code, with the same PAW files. A threshold shift is the vacuum step of a blank, which is the same stack with a layer of HfO₂, less this stack's.", "check_against_measurements": "This method missed its check: for six elements, differences between mean shifts were 0.32 V off, where 0.25 was allowed and predicting no change gives 0.44. That supports a large change's direction, and not its size. The other quantities are unchecked. Measured with Ti alone, in other stacks: about +0.25 V for 1 nm of its oxide (Maeng et al., Applied Physics Letters 96, 082905, 2010). No measured shift was compared for V.", "limits": "There is no silicon channel, gate metal or fixed charge, and the layer was put at the interface by hand. The potentials have no explicit long-range electrostatics. PET-MAD's energies favour large dipoles more than r²SCAN's do, so it probably exaggerates differences between layers. The slab's free faces can set its gap. The melt's height is fixed by an assumed volume for each oxide, which the added thickness mostly repeats.", "note": "This is one small glass. Its step scatters from glass to glass by 0.6 to 1.2 V, depending on the layer, so only the mean of many is a prediction. A state's shares are as the DFT code divides it among the atoms, and another division would give other shares.", "zero_of_the_shifts": "The blank only adds HfO₂ to HfO₂, which should shift nothing, yet its vacuum step lies 0.26 ± 0.05 V from that of the stack with no layer, for an unknown cause. So the zero of these shifts is unsure by about that much, and those from the blank were mostly more negative than the measured ones. This layer's mean shift is negative from the blank and positive from the stack with no layer, so the calculation doesn't show which way it moves a threshold.", "threshold_shift_of_all_cells_V": {"mean": -0.222, "standard_error": 0.061, "cells": 125, "mean_from_the_stack_with_no_layer": 0.061}, "r2SCAN": {"vacuum_step_hafnia_less_silica_eV": -0.882, "slab_gap_eV": 1.783, "highest_filled_state_shares": {"O": 0.95, "Si": 0.0, "Hf": 0.05, "V": 0.0, "Ti": 0.0}, "lowest_empty_state_shares": {"O": 0.25, "Si": 0.01, "Hf": 0.01, "V": 0.72, "Ti": 0.01}, "threshold_shift_V": -0.706, "largest_force_left_eV_per_angstrom": 0.075, "dopants": {"Ti": {"effective_coordination_number": 5.23, "oxygen_bond_angstrom": 1.938, "share_of_its_oxygens_on_Si": 0.0, "share_of_its_oxygens_on_Hf": 0.83}, "V": {"effective_coordination_number": 3.97, "oxygen_bond_angstrom": 1.726, "share_of_its_oxygens_on_Si": 0.3, "share_of_its_oxygens_on_Hf": 0.48}}, "Si_O_Si_bridges": 44, "oxygens_on_one_Si": 8, "O_O_bonds": 0}, "structure_from_the_learned_potentials": {"cell_angstrom": [10.5, 10.5, 30.0], "elements": "O Si O O Si O O O O O O O Si Si O O Si Si O O Si O O O O O O Si Si O Si Si O Si Si Si O Si O O O Si Si O O O O O Si Si O O Si Si O O O O O O Si O O O O Si O O O O Si O O O O Hf O O Hf O O O O O O O Hf O O O O O O Hf O O O O Hf O O O Hf Hf O O Hf Hf O O O O O O O O Hf O Hf O Hf Hf O Hf O Hf O Hf O Hf Hf O Hf O O Hf O Hf Hf O O Hf O Hf O O O O O O O O V O V O V V O O O O V O O O O Ti O V Ti", "tags": "111010100010011100000100100111111011000101011111000100100001010010110010122222112211112221212122112212111122211111121222122221212111212122211211111111111111111111111111111", "positions_angstrom": [[2.408, 5.276, 10.434], [1.281, 9.826, 13.578], [2.033, 2.811, 9.658], [10.174, 3.996, 5.398], [4.983, 2.537, 11.356], [6.128, 1.006, 5.875], [5.678, 1.453, 10.389], [4.032, 7.667, 8.499], [0.287, 7.834, 7.713], [8.171, 8.088, 8.063], [1.36, 0.954, 13.642], [9.475, 1.37, 5.789], [5.433, 10.312, 6.77], [3.088, 4.053, 9.64], [9.867, 8.671, 10.03], [8.605, 10.29, 11.676], [9.619, 8.668, 8.463], [2.504, 10.096, 7.031], [2.319, 4.42, 5.776], [2.261, 8.677, 6.229], [0.765, 8.012, 6.169], [7.013, 6.949, 10.207], [1.303, 0.606, 6.658], [10.314, 9.224, 5.558], [8.772, 7.602, 12.074], [5.412, 8.695, 6.452], [7.575, 3.194, 5.699], [2.23, 6.578, 11.364], [3.949, 8.596, 12.384], [3.569, 7.008, 12.195], [7.567, 6.581, 11.706], [8.884, 1.23, 10.997], [10.222, 4.055, 9.973], [4.936, 7.294, 7.195], [7.567, 3.667, 12.496], [0.697, 2.902, 10.568], [6.409, 2.52, 8.002], [6.594, 1.3, 9.063], [6.242, 6.45, 7.642], [4.447, 3.737, 10.432], [8.523, 5.543, 8.621], [9.512, 8.941, 11.575], [10.264, 0.127, 6.442], [8.098, 1.276, 9.594], [8.465, 2.423, 12.004], [3.735, 1.842, 12.129], [7.954, 4.996, 11.658], [5.216, 8.784, 13.377], [9.132, 2.937, 6.106], [0.816, 5.0, 6.03], [6.099, 10.469, 8.253], [2.004, 7.768, 10.264], [6.217, 2.586, 6.377], [9.75, 4.507, 8.495], [1.046, 6.39, 12.477], [9.269, 3.171, 7.71], [0.504, 5.069, 7.628], [4.152, 6.164, 6.318], [0.719, 6.55, 5.465], [4.082, 9.155, 10.826], [3.755, 4.588, 6.549], [5.533, 8.985, 16.222], [2.544, 9.824, 8.623], [3.454, 4.271, 8.113], [0.328, 9.256, 12.415], [7.463, 6.754, 8.635], [6.027, 3.208, 12.388], [10.449, 1.468, 10.634], [3.888, 0.28, 6.629], [4.923, 3.544, 6.05], [3.189, 8.628, 9.541], [9.679, 10.195, 7.905], [0.2, 4.893, 17.228], [2.704, 2.472, 22.582], [10.479, 2.464, 22.777], [4.109, 7.713, 23.072], [2.737, 0.715, 24.533], [7.988, 0.716, 24.534], [6.133, 5.618, 17.269], [2.793, 9.416, 16.9], [10.472, 5.96, 22.781], [7.982, 4.215, 24.548], [9.134, 2.734, 15.99], [4.047, 4.27, 20.902], [3.727, 0.656, 20.951], [3.288, 7.616, 20.841], [9.355, 4.211, 23.073], [2.732, 4.212, 24.543], [0.298, 0.709, 24.592], [2.952, 3.77, 16.832], [2.696, 5.958, 22.585], [1.916, 5.276, 19.241], [7.946, 5.958, 22.587], [7.577, 6.918, 20.006], [7.955, 2.474, 22.587], [10.479, 9.459, 22.774], [9.534, 0.696, 20.998], [8.221, 5.286, 16.453], [1.446, 2.463, 24.165], [7.985, 7.711, 24.538], [5.77, 7.622, 20.58], [5.544, 7.718, 24.602], [5.884, 9.95, 20.065], [2.198, 5.646, 17.313], [6.286, 5.392, 19.375], [9.281, 3.953, 20.872], [4.108, 4.215, 23.072], [6.697, 2.466, 24.169], [5.225, 9.463, 22.781], [0.949, 7.274, 17.336], [9.268, 7.806, 20.918], [6.109, 10.487, 18.123], [9.127, 2.896, 18.537], [1.253, 2.703, 19.836], [9.326, 6.017, 19.029], [0.294, 7.712, 24.597], [4.361, 6.085, 20.032], [5.548, 0.715, 24.595], [9.36, 7.709, 23.07], [5.541, 4.215, 24.601], [9.558, 9.492, 19.887], [4.114, 0.716, 23.069], [2.733, 7.711, 24.54], [6.692, 5.964, 24.173], [5.23, 2.467, 22.78], [8.334, 2.142, 20.353], [5.222, 5.966, 22.786], [3.049, 2.578, 20.457], [2.703, 9.462, 22.584], [2.669, 9.406, 20.445], [7.415, 9.233, 17.162], [4.192, 6.138, 17.99], [1.445, 9.459, 24.165], [8.321, 0.363, 16.282], [7.955, 9.462, 22.585], [0.061, 4.254, 19.284], [0.291, 4.21, 24.599], [9.365, 0.711, 23.067], [6.695, 9.463, 24.167], [6.596, 1.204, 20.543], [7.564, 8.964, 19.481], [1.441, 5.959, 24.169], [1.006, 9.49, 19.369], [0.871, 9.274, 16.926], [1.207, 3.284, 12.066], [2.065, 6.014, 15.162], [5.718, 3.664, 16.928], [0.722, 9.317, 14.988], [5.613, 6.457, 15.475], [2.759, 9.336, 13.185], [7.843, 4.018, 14.065], [0.307, 0.804, 17.208], [9.25, 1.381, 17.308], [0.027, 4.331, 14.374], [0.709, 5.968, 14.206], [10.018, 6.756, 15.044], [4.263, 2.756, 17.133], [6.199, 7.688, 14.438], [9.446, 8.643, 17.697], [6.603, 6.697, 13.004], [7.358, 7.184, 17.814], [8.649, 0.563, 18.758], [2.308, 2.325, 13.07], [2.797, 3.263, 14.23], [4.117, 2.302, 18.763], [4.269, 1.253, 16.293], [4.118, 9.499, 19.08], [4.444, 10.061, 17.143], [7.597, 8.296, 15.106], [9.035, 4.215, 15.308], [9.593, 6.562, 17.337]]}, "structure_after_r2SCAN": {"cell_angstrom": [10.5, 10.5, 30.0], "elements": "O Si O O Si O O O O O O O Si Si O O Si Si O O Si O O O O O O Si Si O Si Si O Si Si Si O Si O O O Si Si O O O O O Si Si O O Si Si O O O O O O Si O O O O Si O O O O Si O O O O Hf O O Hf O O O O O O O Hf O O O O O O Hf O O O O Hf O O O Hf Hf O O Hf Hf O O O O O O O O Hf O Hf O Hf Hf O Hf O Hf O Hf O Hf Hf O Hf O O Hf O Hf Hf O O Hf O Hf O O O O O O O O V O V O V V O O O O V O O O O Ti O V Ti", "tags": "111010100010011100000100100111111011000101011111000100100001010010110010122222112211112221212122112212111122211111121222122221212111212122211211111111111111111111111111111", "positions_angstrom": [[2.378, 5.228, 10.386], [1.284, 9.714, 13.516], [2.027, 2.752, 9.582], [10.174, 3.996, 5.398], [4.988, 2.498, 11.369], [6.128, 1.006, 5.875], [5.693, 1.437, 10.391], [4.032, 7.667, 8.499], [0.287, 7.834, 7.713], [8.171, 8.088, 8.063], [1.388, 0.836, 13.68], [9.475, 1.37, 5.789], [5.433, 10.312, 6.77], [3.074, 4.0, 9.621], [9.848, 8.608, 10.022], [8.588, 10.245, 11.651], [9.619, 8.668, 8.463], [2.504, 10.096, 7.031], [2.319, 4.42, 5.776], [2.261, 8.677, 6.229], [0.765, 8.012, 6.169], [6.994, 6.95, 10.191], [1.303, 0.606, 6.658], [10.314, 9.224, 5.558], [8.752, 7.554, 12.074], [5.412, 8.695, 6.452], [7.575, 3.194, 5.699], [2.224, 6.539, 11.292], [3.953, 8.535, 12.319], [3.567, 6.948, 12.122], [7.558, 6.527, 11.665], [8.886, 1.179, 10.965], [10.233, 4.009, 9.961], [4.936, 7.294, 7.195], [7.593, 3.637, 12.443], [0.703, 2.824, 10.509], [6.409, 2.52, 8.002], [6.594, 1.3, 9.063], [6.242, 6.45, 7.642], [4.407, 3.683, 10.456], [8.523, 5.543, 8.621], [9.489, 8.894, 11.556], [10.264, 0.127, 6.442], [8.102, 1.242, 9.565], [8.48, 2.383, 11.958], [3.764, 1.736, 12.124], [7.952, 4.95, 11.559], [5.252, 8.734, 13.26], [9.132, 2.937, 6.106], [0.816, 5.0, 6.03], [6.099, 10.469, 8.253], [1.994, 7.742, 10.217], [6.217, 2.586, 6.377], [9.75, 4.507, 8.495], [1.008, 6.342, 12.37], [9.269, 3.171, 7.71], [0.504, 5.069, 7.628], [4.152, 6.164, 6.318], [0.719, 6.55, 5.465], [4.075, 9.137, 10.791], [3.755, 4.588, 6.549], [5.462, 8.856, 15.999], [2.544, 9.824, 8.623], [3.454, 4.271, 8.113], [0.35, 9.235, 12.305], [7.463, 6.754, 8.635], [6.043, 3.182, 12.385], [10.449, 1.396, 10.585], [3.888, 0.28, 6.629], [4.923, 3.544, 6.05], [3.176, 8.617, 9.519], [9.679, 10.195, 7.905], [-0.007, 4.649, 16.893], [2.415, 2.332, 22.25], [10.189, 2.324, 22.445], [3.819, 7.573, 22.74], [2.447, 0.575, 24.201], [7.699, 0.576, 24.202], [6.028, 5.413, 17.048], [2.7, 9.232, 16.788], [10.183, 5.82, 22.449], [7.693, 4.075, 24.216], [9.231, 2.574, 15.712], [3.822, 4.103, 20.593], [3.398, 0.531, 20.632], [3.196, 7.464, 20.582], [9.066, 4.071, 22.741], [2.443, 4.072, 24.211], [0.008, 0.569, 24.26], [2.724, 3.549, 16.66], [2.406, 5.818, 22.253], [1.618, 4.979, 18.984], [7.656, 5.818, 22.255], [7.492, 6.702, 19.772], [7.666, 2.334, 22.255], [10.19, 9.319, 22.441], [9.262, 0.589, 20.666], [8.066, 5.047, 16.351], [1.157, 2.323, 23.833], [7.696, 7.571, 24.206], [5.705, 7.43, 20.369], [5.254, 7.578, 24.27], [5.77, 9.668, 19.906], [2.065, 5.44, 17.144], [6.188, 5.182, 19.146], [8.996, 3.782, 20.532], [3.819, 4.075, 22.74], [6.408, 2.326, 23.837], [4.936, 9.323, 22.448], [0.794, 7.047, 17.186], [9.138, 7.639, 20.629], [5.959, 10.325, 17.945], [8.854, 2.641, 18.213], [0.979, 2.425, 19.488], [9.202, 5.824, 18.774], [0.004, 7.572, 24.265], [4.317, 5.916, 19.851], [5.259, 0.575, 24.263], [9.071, 7.569, 22.737], [5.252, 4.075, 24.269], [9.398, 9.36, 19.637], [3.825, 0.576, 22.736], [2.444, 7.571, 24.208], [6.403, 5.824, 23.84], [4.94, 2.327, 22.448], [8.02, 1.993, 20.038], [4.932, 5.826, 22.454], [2.769, 2.43, 20.129], [2.413, 9.322, 22.252], [2.511, 9.238, 20.135], [7.331, 9.148, 16.996], [4.029, 5.938, 17.834], [1.156, 9.319, 23.833], [8.117, 0.245, 15.928], [7.665, 9.322, 22.253], [-0.195, 3.998, 18.945], [0.002, 4.07, 24.267], [9.076, 0.571, 22.735], [6.406, 9.323, 23.835], [6.362, 0.968, 20.332], [7.44, 8.762, 19.24], [1.152, 5.819, 23.837], [0.842, 9.325, 19.09], [0.794, 9.038, 16.778], [1.269, 3.153, 12.003], [1.996, 5.952, 15.015], [5.522, 3.494, 16.674], [0.679, 9.041, 14.834], [5.484, 6.335, 15.328], [2.771, 9.236, 13.153], [7.972, 4.029, 13.97], [0.142, 0.56, 16.917], [9.097, 1.174, 16.972], [0.146, 4.184, 14.164], [0.654, 5.842, 14.058], [9.822, 6.41, 14.955], [4.081, 2.567, 16.885], [6.138, 7.585, 14.346], [9.316, 8.463, 17.458], [6.54, 6.59, 12.916], [7.243, 7.018, 17.583], [8.447, 0.271, 18.38], [2.328, 2.2, 13.047], [2.846, 3.186, 14.154], [3.968, 2.111, 18.513], [4.116, 1.064, 16.044], [4.045, 9.261, 18.887], [4.366, 9.906, 16.947], [7.57, 8.116, 14.988], [9.173, 4.146, 15.242], [9.364, 6.444, 17.093]]}, "run_times": ["melt and quench of 2 cells with the learned potential PET-MAD, 64 runs (171 atoms): 2,806 to 5,474 s each on 4 vCPUs (AMD EPYC, Intel Xeon).", "r²SCAN relaxation, 127 runs (171 atoms): 115 to 875 s each on 16 vCPUs (AMD EPYC, Intel Xeon).", "HSE06 single point, 4 runs (171 atoms): 516 to 1,240 s each on 16 vCPUs (AMD EPYC, Intel Xeon)."]}